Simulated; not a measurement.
{"formula": "Mg3Sc4S8", "space_group": "C2/m", "property": "Bader charges", "method": {"name": "r²SCAN, with Bader's analysis of the density", "program": "our DFT code", "known_error": "In our tests on over 100 crystals, our DFT code's and VASP's mean charges of an element differed by 0.01 e in the median, and by about 0.3 e at most, in perchlorates, where our DFT code's match a calculation with all the electrons."}, "notes": ["Sites are numbered by element in the order of the structure's list, and are given only where an element's atoms differ by 0.05 e or more.", "A Bader charge is not an oxidation state: in a salt it's usually smaller, and in an alloy it also counts how the atoms share the space.", "Our own script averages the atoms' charges, and gives any maximum of the density on a bond between two like atoms of a non-metal or metalloid to those atoms.", "Electrons between the atoms, as in an electride, count as an atom's unless the density has a maximum there."], "values": {"mean_charges_e": {"Mg": 1.71, "Sc": 1.76, "S": -1.52}, "charges_of_unlike_sites_e": {"Sc1": 1.76, "Sc2": 1.8, "Sc3": 1.74, "S1": -1.62, "S2": -1.49, "S3": -1.46, "S4": -1.52}, "mean_basin_volumes_Å3": {"Mg": 5.6, "Sc": 10.4, "S": 27.9}}, "structure": {"cell": {"a": 10.39, "b": 10.378, "c": 7.352, "beta": 134.74}, "sites": [["Mg", "2a", 0, 0, 0], ["Mg", "4e", 0.25, 0.25, 0], ["Sc", "2b", 0, 0.5, 0], ["Sc", "2d", 0, 0.5, 0.5], ["Sc", "4f", 0.25, 0.25, 0.5], ["S", "4g", 0, 0.2482, 0], ["S", "4h", 0, 0.2509, 0.5], ["S", "4i", 0.2501, 0, 0.4989], ["S", "4i", 0.2532, 0, 0.0072]], "relaxed_in": "r²SCAN", "starting_structure": "a calculated one from the Alexandria database"}, "ground_state": {"method": "r²SCAN", "program": "our DFT code", "energy_above_hull_meV_per_atom": 50, "magnetic_order": "none"}, "run_times": {"this_property": ["Our DFT code, r²SCAN single point with Bader charges (15 atoms, 300 k-points): 9 s on 16 vCPUs (AMD EPYC)."]}}